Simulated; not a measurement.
{"formula": "KGaF4", "space_group": "Cmcm", "property": "Bader charges", "method": {"name": "r²SCAN, with Bader's analysis of the density", "program": "our DFT code", "known_error": "In our tests on over 100 crystals, our DFT code's and VASP's mean charges of an element differed by 0.01 e in the median, and by about 0.3 e at most, in perchlorates, where our DFT code's match a calculation with all the electrons."}, "notes": ["A Bader charge is not an oxidation state: in a salt it's usually smaller, and in an alloy it also counts how the atoms share the space.", "Our own script averages the atoms' charges, and gives any maximum of the density on a bond between two like atoms of a non-metal or metalloid to those atoms.", "The remaining notes are on the crystal's structure and ground state.", "The gap of a halide in r²SCAN is typically 25 to 35% too narrow, by our tests."], "values": {"mean_charges_e": {"K": 0.91, "Ga": 2.22, "F": -0.78}, "mean_basin_volumes_Å3": {"K": 19.1, "Ga": 6.5, "F": 14.9}}, "structure": {"cell": {"a": 3.873, "b": 12.07, "c": 7.532}, "sites": [["K", "4c", 0, 0.2718, 0.25], ["Ga", "4a", 0, 0, 0], ["F", "4b", 0, 0.5, 0], ["F", "4c", 0, 0.0368, 0.25], ["F", "8f", 0, 0.1485, 0.548]], "relaxed_in": "r²SCAN", "starting_structure": "a calculated one from the Open Quantum Materials Database"}, "ground_state": {"method": "r²SCAN", "program": "our DFT code", "energy_above_hull_meV_per_atom": 0, "magnetic_order": "none"}, "notes_on_the_results": {"notes": ["The basins leave out 3% of the cell, where the density is under 0.001 electrons per bohr³."]}, "run_times": {"this_property": ["Our DFT code, r²SCAN single point with Bader charges (12 atoms, 240 k-points): 22 s on 4 vCPUs (Intel Xeon)."]}}